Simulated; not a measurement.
{"formula": "Sc4SiAsSe2", "space_group": "P2/m", "property": "plasma frequency and Fermi velocity", "method": {"name": "r²SCAN", "program": "The DFT code and BoltzTraP2 26.3.1", "known_error": "In our tests on 28 metals, its plasma frequencies missed the measured ones by 13% in the median and were mostly too high, most of all in the magnets Fe and FeSn, at 1.7 and 2.6 times the measured."}, "notes": ["BoltzTraP2 interpolated the bands from 882 irreducible k-points. The sums over the Fermi surface are at 300 K, without spin–orbit coupling. The plasma frequency is Drude's, unscreened. All electrons are taken to have one mean free path λ, which isn't calculated. Correlations that make electrons heavier are left out."], "structure": {"cell": {"a": 6.699, "b": 3.861, "c": 6.743, "beta": 109.27}, "sites": [["Sc", "2m", 0.2505, 0, 0.7654], ["Sc", "2n", 0.2418, 0.5, 0.2354], ["Si", "1a", 0, 0, 0], ["As", "1e", 0.5, 0.5, 0], ["Se", "1f", 0, 0.5, 0.5], ["Se", "1g", 0.5, 0, 0.5]], "relaxed_in": "r²SCAN", "starting_structure": "a calculated one from the Alexandria database"}, "values": {"plasma_frequency_eV": 3.74, "rms_fermi_velocity_1e5_m_per_s": 6.54, "resistivity_times_mean_free_path_1e-16_ohm_m2": 23.2, "lowest_plasma_frequency_eV": 3.57, "highest_plasma_frequency_eV": 3.83, "resistivity_times_mean_free_path_along_best_axis_1e-16_ohm_m2": 22.3, "resistivity_times_mean_free_path_along_worst_axis_1e-16_ohm_m2": 24.8}, "ground_state": {"method": "r²SCAN", "program": "dft", "energy_above_hull_meV_per_atom": 8, "magnetic_order": "none"}, "notes_on_the_results": {"notes": ["The plasma frequency is 3.83 eV along b, 3.81 at 4° from a and 3.57 at 4° from the normal to the ab plane, with a root mean square of 3.74. On their own k-mesh, these sums have 0.26 states per eV and atom at the Fermi level.", "The resistivity times λ is 22.3 × 10⁻¹⁶ Ω m² along b, 22.7 at 4° from a and 24.8 at 4° from the normal to the ab plane, with a harmonic mean of 23.2."]}, "run_times": {"this_property": ["r²SCAN single point with band energies, 5 runs (8 atoms, 250 k-points): from 10 s (bands at 126 k-points) to 19 s (bands at 882 k-points) on 16 vCPUs (AMD EPYC), summing to 72 s.", "BoltzTraP2, band interpolation and Boltzmann transport, 3 runs (8 atoms, 5 bands): from 4 s (126 irreducible k-points) to 6 s (882 irreducible k-points) on 4 vCPUs (AMD EPYC), summing to 14 s.", "Together these used 20 vCPU-minutes."]}}